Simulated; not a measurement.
{"formula": "KMnPO4", "space_group": "P-1", "property": "band gap and magnetic moments under pressure", "method": {"name": "r²SCAN+U (U = 1.7 eV on Mn), from cells of slightly less and more volume with the shape and atoms relaxed, at 0 K", "program": "dft", "known_error": "In our tests of r²SCAN on nine mostly stiff crystals without moments, the gap's dE/d ln V was on average 1.0 eV from the measured one and its dE/dP 7 meV per GPa, though a soft crystal's error per GPa can be many times that, and those tests say nothing of a magnet's slopes."}, "notes": ["The remaining notes are on the crystal's structure and ground state.", "In our tests on oxides of divalent Mn or Ni, the gap in r²SCAN with a U was mostly too narrow, by up to 1.8 eV.", "r²SCAN+U can choose the wrong magnetic order, or give one to a crystal that really has none."], "caution": "Some of these results are doubtful; see the notes after them.", "values": {"gap_slope_with_pressure_meV_per_GPa": null, "gap_slope_with_log_volume_eV": null, "least_direct_gap_slope_with_log_volume_eV": null, "log_moment_slope_with_log_volume": 0.03, "hydrostatic_bulk_modulus_GPa": 31.0}, "structure": {"cell": {"a": 5.49, "b": 8.647, "c": 8.846, "alpha": 87.6, "beta": 89.26, "gamma": 87.82}, "sites": [["K", "2i", 0.2175, 0.0079, 0.1702], ["K", "2i", 0.2387, 0.502, 0.3196], ["Mn", "2i", 0.2759, 0.6756, 0.8951], ["Mn", "2i", 0.312, 0.1552, 0.5816], ["P", "2i", 0.2174, 0.7974, 0.5546], ["P", "2i", 0.23, 0.2996, 0.9069], ["O", "2i", -0.0025, 0.7201, 0.4883], ["O", "2i", 0.0392, 0.7413, 0.0627], ["O", "2i", 0.1737, 0.8282, 0.7234], ["O", "2i", 0.2405, 0.4582, 0.8222], ["O", "2i", 0.2641, 0.9531, 0.4667], ["O", "2i", 0.3523, 0.1727, 0.8112], ["O", "2i", 0.3619, 0.3019, 0.0606], ["O", "2i", 0.4491, 0.6941, 0.5328]], "relaxed_in": "r²SCAN+U (U = 1.7 eV on Mn)", "starting_structure": "a calculated one from the Materials Project"}, "ground_state": {"method": "r²SCAN+U", "program": "dft", "energy_above_hull_meV_per_atom": 0, "band_gap_eV": 3.73, "magnetic_order": "antiferromagnetic"}, "notes_on_the_results": {"notes": ["With 2% less and more volume (steps of 0.02 in ln V), and the shape and atoms relaxed, in the same magnetic order, the pressure changes by +0.64 and −0.60 GPa, which is a bulk modulus of 31.0 GPa. Each 1% of volume changes a by 0.26%, b by 0.17% and c by 0.56%, and the angles too.", "The r²SCAN+U gap changes by +19 meV when squeezed and by −10 meV when stretched. Those make no single slope. The squeezed side alone gives a dE/d ln V of −0.97 eV and the stretched side −0.49, and neither counts as a result.", "The least direct gap changes by +18 meV when squeezed and by −9 meV when stretched. Those make no single slope. The squeezed side alone gives a dE/d ln V of −0.92 eV and the stretched side −0.45, and neither counts as a result.", "The integral of the spin density's size, which is 0.71 μB per atom, changes by −0.05% when squeezed and by +0.05% when stretched, so d ln m/d ln V is 0.03.", "The remaining notes are on the crystal's structure and ground state.", "In rougher runs, whose k-points may differ, another magnetic order lies only 1.5 meV per Mn above the one that is given, and has a gap in r²SCAN+U that is about 0.4 eV narrower."]}, "run_times": {"this_property": ["r²SCAN+U relaxation in a fixed cell, 11 runs (56 atoms, 60 k-points, spin-polarised): from 2.2 min to 4.0 min (both of those: 6 steps) on 16 vCPUs (AMD EPYC), summing to 31 min.", "r²SCAN+U single point with band energies, 3 runs (56 atoms, 60 k-points, bands at 65 k-points, spin-polarised): 2.4 to 2.8 min each on 16 vCPUs (AMD EPYC), summing to 7.7 min.", "Together these used 10 vCPU-hours."]}}